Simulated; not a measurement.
{"formula": "ZrOSe", "space_group": "P2_13", "property": "lattice thermal conductivity", "of": {"temperature_K": 300}, "method": {"name": "the phonons' Boltzmann equation with three-phonon, four-phonon and isotope scattering, and wave-like tunnelling between branches, on forces from r²SCAN", "program": "The DFT code, phono3py 4.13 and FourPhonon 1.3, with our own scripts for the force constants", "known_error": "In our test of r²SCAN near 300 K on 44 crystals that are bonded in three dimensions, it lay typically 13% above single crystals' measured values and 50% above polycrystals', and one in ten was off by a factor of 2."}, "notes": ["The crystal is taken as perfectly ordered, and any mixing of its elements on one kind of site, as in a solid solution, would usually lower the conductivity, and greatly if their masses differ widely.", "The conductivity is a mean over directions, for the perfect lattice as it is at 0 K, whether or not that survives to this temperature.", "The force constants were fitted to the forces in 90 randomly displaced supercells, with Born charges found by perturbation theory with r²SCAN.", "The strongest bonds set the cubic forces' share, which says little of a loosely held atom.", "The carriers' medians are weighted by the heat that each mode carries, and that of the free path needn't be the product of the other two. These medians follow whichever modes still carry the heat, so more scattering can raise them.", "Branches are counted from the lowest at each wavevector.", "The phonons' mesh has 729 wavevectors, and a listed mode's share of the heat is that of all its equivalent wavevectors together. The modes nearest Γ also stand for the longer waves that the mesh misses, so their shares, and those of the lowest frequencies, depend on the mesh.", "Tunnelling between branches is in the conductivity, and is left out of the shares of the heat and of the medians.", "The grains' walls are taken to scatter every phonon.", "Wavevectors q are in the reciprocal axes of the conventional cell.", "The remaining notes are on the crystal's structure and ground state.", "The gap in r²SCAN is typically 20 to 30% too narrow, by our tests."], "structure": {"cell": {"a": 5.845}, "sites": [["Zr", "4a", 0.0779, 0.0779, 0.0779], ["O", "4a", 0.6504, 0.6504, 0.6504], ["Se", "4a", 0.3413, 0.3413, 0.3413]], "relaxed_in": "r²SCAN", "starting_structure": "a calculated one from the Materials Project"}, "values": {"conductivity_W_per_m_K": 8.1, "isotopically_pure_conductivity_W_per_m_K": 8.4, "conductivity_in_100_nm_grains_W_per_m_K": 5.0, "frequency_below_which_heat_is_carried_in_100_nm_grains_cm-1": {"50%": 81, "90%": 168}, "percent_of_heat_by_the_lowest_three_branches_in_100_nm_grains": 67, "lattice_thermal_diffusivity_mm2_per_s": 3.8, "isochoric_heat_capacity_MJ_per_m3_K": 2.15, "heat_carriers": {"median_free_path_nm": 49, "median_speed_km_per_s": 2.7, "median_lifetime_ps": 13, "percent_of_heat_capacity_that_carries_half_the_heat": 1.2}, "frequency_below_which_heat_is_carried_cm-1": {"50%": 63, "90%": 141}, "percent_of_heat_by_frequency_cm-1": {"0 to 20": 2, "20 to 40": 23, "40 to 60": 22, "60 to 80": 18, "80 to 100": 11, "100 to 120": 8, "120 to 140": 6, "140 to 160": 3, "160 to 180": 2, "over 180": 5}, "percent_of_heat_by_branch": {"1": 27, "2": 24, "3": 28, "4": 5, "5": 2, "6": 2, "7 to 36": 13}, "modes_that_carry_the_most_heat": [{"branch": 3, "at": "q = (1/9, 0, 0)", "equivalent_wavevectors": 6, "frequency_cm-1": 35, "speed_km_per_s": 5.5, "lifetime_ps": 68, "percent_of_heat": 8.0}, {"branch": 3, "at": "q = (1/9, 1/9, 0)", "equivalent_wavevectors": 12, "frequency_cm-1": 51, "speed_km_per_s": 5.5, "lifetime_ps": 31, "percent_of_heat": 6.4}, {"branch": 1, "at": "q = (1/9, 1/9, 0)", "equivalent_wavevectors": 12, "frequency_cm-1": 25, "speed_km_per_s": 2.8, "lifetime_ps": 83, "percent_of_heat": 4.3}, {"branch": 2, "at": "q = (1/9, 1/9, 0)", "equivalent_wavevectors": 12, "frequency_cm-1": 28, "speed_km_per_s": 3.1, "lifetime_ps": 46, "percent_of_heat": 3.0}, {"branch": 2, "at": "q = (1/9, 0, 0)", "equivalent_wavevectors": 6, "frequency_cm-1": 20, "speed_km_per_s": 3.1, "lifetime_ps": 66, "percent_of_heat": 2.6}, {"branch": 3, "at": "q = (2/9, 1/9, 1/9)", "equivalent_wavevectors": 24, "frequency_cm-1": 85, "speed_km_per_s": 4.7, "lifetime_ps": 11, "percent_of_heat": 2.5}, {"branch": 1, "at": "q = (1/9, 0, 0)", "equivalent_wavevectors": 6, "frequency_cm-1": 20, "speed_km_per_s": 3.0, "lifetime_ps": 66, "percent_of_heat": 2.5}, {"branch": 2, "at": "q = (2/9, 1/9, 1/9)", "equivalent_wavevectors": 24, "frequency_cm-1": 46, "speed_km_per_s": 2.9, "lifetime_ps": 27, "percent_of_heat": 2.3}], "heat_capacity_weighted_anharmonic_linewidth_percent_of_frequency": 0.65, "cubic_forces_at_classical_thermal_displacements_percent_of_harmonic": 14, "four_phonon_percent_of_heat_carrying_phonons_scattering": 3, "tunnelling_percent_of_conductivity": 2}, "ground_state": {"method": "r²SCAN", "program": "dft", "energy_above_hull_meV_per_atom": 34, "magnetic_order": "none"}, "notes_on_the_results": {"notes": ["The conductivity would be 3% higher without four-phonon scattering, and 1% higher in the relaxation-time approximation.", "Our own correction for the longest sound waves, which phono3py's mesh samples poorly, gives 12% of the conductivity.", "By the fitted force constants, the lowest optical mode at Γ is 136 cm⁻¹, with 89% of its kinetic energy on Zr; and the lowest mode of the waves that double the cell, at X, is 80 cm⁻¹, moving the atoms mostly across the wavevector, with 54% of its kinetic energy on Zr and 39% on Se. A mode can be low because its atoms are heavy, so these shares needn't show which atom is held most loosely.", "A separate calculation of its harmonic spectrum, by frozen waves, found no imaginary mode at its own wavevectors.", "The remaining notes are on the crystal's structure and ground state.", "An estimate puts this formula's other structure higher. It rests on a stored DFT result in the DFT code's r²SCAN+rVV10, shifted by a fit to the scale of the DFT code's r²SCAN. Only the shift depends on a structure that a learned potential relaxed."]}, "run_times": {"this_property": ["Drawing of randomly displaced supercells: 1 s on 4 vCPUs (Intel Xeon).", "r²SCAN single point, 59 runs: from 11 s (48 atoms, 3 k-points) to 78 s (48 atoms, 6 k-points) on 4 vCPUs, summing to 26 min.", "r²SCAN single point, 35 runs: from 7 s to 37 s (both of those: 60 atoms, 6 k-points) on 16 vCPUs, summing to 9.6 min.", "r²SCAN DFPT permittivity and Born charges with their ground state (12 atoms, 5×5×5 k-mesh, further k-points of its own for the field's response): 13 s on 4 vCPUs (AMD EPYC 9R45).", "phono3py and FourPhonon, phonon Boltzmann transport with three-phonon scattering and randomly sampled four-phonon processes, after a fit of force constants to given forces (12 atoms, 729 three-phonon q-points): 96 s on 16 vCPUs (AMD EPYC).", "Together these used 4.7 vCPU-hours."]}}